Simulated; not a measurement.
{"formula": "LaN", "space_group": "Fm-3m", "property": "band gap", "method": {"name": "HSE06, without phonons or spin–orbit coupling, but for the values that name the coupling", "program": "dft"}, "notes": ["The change that spin–orbit coupling makes to the gap is from HSE06 made self-consistent with it.", "In our tests on 16 gaps under 4 eV, HSE06 with the coupling was 0.2 eV narrower than measured on average, and it can be 1 eV narrower in an ionic crystal."], "caution": "The crystal's structure or ground state is in some doubt; see the notes after the results.", "values": {"band_gap_eV": 0.79, "gap_type": "direct", "valence_top_at": "X", "conduction_bottom_at": "X", "least_direct_gap_eV": 0.79, "band_gap_with_spin_orbit_eV": 0.65, "least_direct_gap_with_spin_orbit_eV": 0.65}, "structure": {"cell": {"a": 5.305}, "sites": [["La", "4a", 0, 0, 0], ["N", "4b", 0.5, 0.5, 0.5]], "relaxed_in": "r²SCAN", "starting_structure": "a measured one from the Crystallography Open Database"}, "ground_state": {"method": "r²SCAN", "program": "dft", "energy_above_hull_meV_per_atom": 0, "band_gap_eV": 0.2, "magnetic_order": "none"}, "notes_on_the_results": {"notes": ["The remaining notes are on the crystal's structure and ground state.", "Learned potentials relaxed some other structures of this formula and put them higher, and DFT didn't calculate them, so one may still be lower."], "on_the_method": {"known_error": "In our tests on 27 semiconductors to which it gave under 1 eV, HSE06 missed the measured gap by 0.2 eV on average."}}, "run_times": {"this_property": ["HSE06 single point with band energies, 2 runs (2 atoms, 7×7×7 k-mesh): 8 s (bands at 1 k-point) and 8 s (bands at 3 k-points) on 16 vCPUs (AMD EPYC).", "r²SCAN+SOC single point with band energies (2 atoms, 7×7×7 k-mesh, with a search for the band edges): 5 s on 4 vCPUs (AMD EPYC).", "HSE06+SOC single point with band energies, 2 runs (2 atoms, 7×7×7 k-mesh): 19 s (bands at 1 k-point) and 38 s (bands at 3 k-points) on 16 vCPUs (AMD EPYC).", "Together these used 20 vCPU-minutes."]}}